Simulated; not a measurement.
{"material": "amorphous SiO₂/largely crystalline HfO₂ with an oxide layer of 50% Ge and 50% Rb, at 3.6×10¹⁴ cations/cm²", "family": "thinner and thicker dipole layers between amorphous silica and largely crystalline hafnia", "design": {"dopant": "Rb", "codopant": "Ge", "share": 50, "cations": 4}, "added_cations_1e14_per_cm2": {"Ge": 1.81, "Rb": 1.81}, "method": "Learned potentials made this structure. NEP89 quenched the two films, and PET-MAD relaxed them, and then, with every mass set to 25 u, melted the middle of the stack at 5000 K, held it at 3200 K for 4.5 ps, cooled it to 1400 K in 9 ps and then to 100 K, and relaxed it. r²SCAN at 500 eV (PAW, Γ point, dipole correction) then relaxed it for up to 12 steps, towards 0.12 eV/Å. Atoms tagged 0 stayed where the potentials put them, and those tagged 2 moved as one body. The undoped stacks' and crystalline oxides' values were calculated beforehand in the DFT code, with the same PAW files. A threshold shift is the vacuum step of a blank, which is the same stack with a layer of HfO₂, less this stack's. The blank's layer has as many cations as this one. What HSE06 adds to the blank is taken from a blank with eight. No cell was tested for whether bonds still join the silica to the hafnia.", "check_against_measurements": "At this dose the method failed its check. With La, Al and Y, mean shifts from the blank were 0.165 V off, where predicting no shift gives 0.166, though the three came out in the measured order. From the stack with no layer, which wasn't the check's zero, they were 0.05 V off. The measured values were interpolated or scaled from other doses, and the other elements and quantities are unchecked at this one. No measured shift was compared for Ge. No measured shift was compared for Rb.", "limits": "There is no silicon channel, gate metal or fixed charge, and the layer was put at the interface by hand. The potentials have no explicit long-range electrostatics. PET-MAD's energies favour large dipoles more than r²SCAN's do, so it probably exaggerates differences between layers. The slab's free faces can set its gap. The melt's height is fixed by an assumed volume for each oxide, which the added thickness mostly repeats.", "note": "This is one small glass. Its step scatters from glass to glass by 0.6 to 1.2 V, depending on the layer, so only the mean of many is a prediction. A state's shares are as the DFT code divides it among the atoms, and another division would give other shares.", "zero_of_the_shifts": "The blank only adds HfO₂ to HfO₂, which should shift nothing, yet its vacuum step lies 0.21 ± 0.05 V from that of the stack with no layer, for an unknown cause. So the zero of these shifts is unsure by about that much, and those from the blank were mostly more negative than the measured ones.", "threshold_shift_of_all_cells_V": {"mean": -0.811, "standard_error": 0.086, "cells": 125, "mean_from_the_stack_with_no_layer": -0.596}, "r2SCAN": {"vacuum_step_hafnia_less_silica_eV": -1.823, "slab_gap_eV": 2.579, "highest_filled_state_shares": {"O": 0.94, "Si": 0.05, "Hf": 0.0, "Rb": 0.0, "Ge": 0.0}, "lowest_empty_state_shares": {"O": 0.4, "Si": 0.0, "Hf": 0.59, "Rb": 0.0, "Ge": 0.01}, "threshold_shift_V": 0.208, "largest_force_left_eV_per_angstrom": 0.118, "dopants": {"Ge": {"effective_coordination_number": 3.96, "oxygen_bond_angstrom": 1.746, "share_of_its_oxygens_on_Si": 0.29, "share_of_its_oxygens_on_Hf": 0.57}, "Rb": {"effective_coordination_number": 6.61, "oxygen_bond_angstrom": 3.152, "share_of_its_oxygens_on_Si": 0.81, "share_of_its_oxygens_on_Hf": 0.38}}, "Si_O_Si_bridges": 45, "oxygens_on_one_Si": 6, "O_O_bonds": 0}, "structure_from_the_learned_potentials": {"cell_angstrom": [10.5, 10.5, 28.0], "elements": "O O Si O O O O Si O O O Si O O O Si O Si Si O O O O O O O Si O Si Si O O O Si O O Si O Si O Si O O O O Si O O Si O Si O O O O Si O O Si O O Si Si O O Si Si O Si Si O O O O Hf O O O O O O O O O Hf Hf O Hf Hf O O Hf O Hf O O O Hf O Hf Hf O O O O O O Hf Hf O O O Hf Hf O O Hf O Hf O O Hf O O O Hf O O O O Hf Hf O Hf O O O Hf O O O O Hf Hf O Rb O O O O Ge Ge Rb", "tags": "100010011000011001001011001001101010111110011001111100111000010011110011221211122212221211122112112121212221221112121211222212211112221121112121111111111", "positions_angstrom": [[6.463, 8.965, 9.977], [10.329, 9.98, 5.499], [3.38, 1.358, 6.202], [6.757, 5.049, 8.396], [0.565, 9.367, 10.11], [6.169, 8.656, 5.698], [4.841, 9.188, 7.881], [3.27, 8.032, 11.317], [5.37, 5.109, 12.774], [3.032, 5.545, 5.274], [8.821, 7.913, 5.575], [7.364, 7.682, 6.242], [7.902, 3.769, 6.427], [8.762, 7.487, 10.057], [3.38, 1.821, 10.541], [0.332, 0.782, 6.317], [10.494, 8.426, 7.607], [4.277, 2.006, 9.192], [10.331, 9.633, 8.696], [9.469, 2.91, 8.423], [9.057, 4.881, 10.461], [4.723, 3.605, 9.023], [5.227, 5.96, 10.242], [5.382, 0.801, 9.406], [10.488, 4.592, 6.719], [1.016, 7.548, 5.308], [10.031, 3.815, 9.687], [3.54, 8.05, 5.936], [9.413, 3.357, 6.862], [5.597, 6.388, 11.765], [10.198, 2.725, 13.284], [0.295, 0.471, 7.921], [0.038, 2.723, 10.727], [10.304, 8.426, 5.977], [2.64, 6.673, 10.925], [1.853, 0.997, 5.881], [0.742, 9.573, 11.717], [7.228, 6.463, 11.78], [3.458, 1.928, 12.172], [7.325, 3.088, 13.149], [0.658, 2.236, 12.112], [9.912, 2.078, 5.995], [6.963, 6.157, 5.938], [6.524, 3.766, 10.817], [0.808, 4.672, 9.18], [3.625, 4.202, 6.04], [1.872, 6.428, 7.439], [2.119, 8.874, 12.2], [7.83, 8.519, 9.236], [3.87, 9.202, 10.305], [5.818, 4.602, 9.615], [0.826, 0.654, 11.998], [3.558, 1.579, 7.809], [3.666, 2.724, 5.35], [4.865, 2.606, 12.567], [5.108, 9.678, 9.394], [4.724, 7.677, 12.22], [4.324, 0.111, 5.735], [2.386, 6.914, 5.955], [5.187, 4.408, 6.407], [7.48, 7.823, 7.842], [9.509, 7.788, 13.51], [4.714, 9.126, 6.28], [2.556, 3.998, 7.263], [8.847, 10.243, 16.609], [8.719, 6.312, 11.156], [6.044, 3.67, 12.372], [2.13, 2.841, 12.486], [6.7, 4.818, 6.784], [1.29, 4.928, 7.675], [9.974, 9.097, 12.654], [8.743, 9.828, 9.007], [6.422, 5.818, 22.662], [1.172, 8.572, 20.901], [3.055, 3.277, 17.182], [1.164, 5.844, 20.71], [10.295, 7.071, 18.174], [8.323, 4.845, 17.052], [8.124, 7.412, 17.0], [4.676, 8.574, 20.89], [4.675, 0.599, 20.705], [6.423, 0.568, 22.657], [6.392, 10.216, 18.94], [2.92, 5.819, 22.656], [9.925, 9.692, 21.199], [8.171, 1.855, 22.294], [2.615, 6.966, 18.197], [8.171, 7.104, 22.292], [1.212, 0.37, 18.606], [0.59, 0.447, 14.92], [9.757, 6.599, 12.383], [4.672, 1.856, 22.288], [4.671, 3.322, 20.899], [2.611, 0.278, 14.937], [4.996, 7.631, 17.534], [9.922, 8.256, 22.726], [6.454, 5.065, 18.89], [8.161, 0.532, 18.544], [6.42, 8.259, 22.714], [4.468, 6.035, 18.544], [4.672, 7.109, 22.283], [0.025, 1.604, 17.524], [6.42, 3.009, 22.723], [6.458, 4.683, 15.413], [1.168, 3.32, 20.899], [9.919, 5.815, 22.662], [8.178, 8.569, 20.901], [7.818, 6.051, 15.404], [9.917, 4.438, 21.192], [9.919, 3.007, 22.719], [4.058, 10.459, 16.722], [9.906, 4.702, 19.139], [8.486, 6.027, 18.573], [2.919, 4.44, 21.192], [1.219, 9.421, 17.164], [2.926, 8.258, 22.713], [3.286, 8.587, 17.096], [9.926, 0.566, 22.671], [9.947, 8.451, 16.737], [2.938, 4.567, 19.124], [2.92, 3.008, 22.719], [2.925, 9.691, 21.188], [8.178, 0.593, 20.714], [4.673, 5.844, 20.706], [2.983, 8.773, 15.174], [1.17, 1.855, 22.291], [2.927, 0.567, 22.656], [1.491, 4.487, 16.903], [3.016, 9.764, 19.043], [7.644, 2.282, 18.047], [6.49, 3.783, 17.227], [6.422, 4.44, 21.193], [8.169, 3.315, 20.899], [1.169, 7.106, 22.29], [8.628, 2.179, 15.374], [4.51, 4.747, 17.059], [8.169, 5.843, 20.71], [1.186, 5.549, 18.503], [9.131, 4.961, 14.429], [5.047, 2.378, 17.629], [1.168, 0.597, 20.71], [2.831, 2.127, 15.625], [6.429, 9.691, 21.188], [4.547, 0.695, 18.517], [7.987, 7.686, 14.082], [2.044, 5.657, 13.554], [3.431, 0.636, 13.157], [2.693, 1.785, 18.551], [10.343, 7.681, 14.94], [9.878, 9.951, 19.102], [8.785, 3.324, 14.051], [9.892, 1.121, 15.967], [6.004, 9.693, 13.877]]}, "structure_after_r2SCAN": {"cell_angstrom": [10.5, 10.5, 28.0], "elements": "O O Si O O O O Si O O O Si O O O Si O Si Si O O O O O O O Si O Si Si O O O Si O O Si O Si O Si O O O O Si O O Si O Si O O O O Si O O Si O O Si Si O O Si Si O Si Si O O O O Hf O O O O O O O O O Hf Hf O Hf Hf O O Hf O Hf O O O Hf O Hf Hf O O O O O O Hf Hf O O O Hf Hf O O Hf O Hf O O Hf O O O Hf O O O O Hf Hf O Hf O O O Hf O O O O Hf Hf O Rb O O O O Ge Ge Rb", "tags": "100010011000011001001011001001101010111110011001111100111000010011110011221211122212221211122112112121212221221112121211222212211112221121112121111111111", "positions_angstrom": [[6.472, 8.988, 9.983], [10.329, 9.98, 5.499], [3.38, 1.358, 6.202], [6.757, 5.049, 8.396], [0.59, 9.397, 10.101], [6.169, 8.656, 5.698], [4.841, 9.188, 7.881], [3.288, 8.039, 11.33], [5.354, 5.09, 12.754], [3.032, 5.545, 5.274], [8.821, 7.913, 5.575], [7.364, 7.682, 6.242], [7.902, 3.769, 6.427], [8.743, 7.489, 10.062], [3.392, 1.819, 10.529], [0.332, 0.782, 6.317], [10.494, 8.426, 7.607], [4.286, 2.009, 9.18], [10.331, 9.633, 8.696], [9.469, 2.91, 8.423], [9.068, 4.884, 10.474], [4.723, 3.605, 9.023], [5.251, 5.967, 10.238], [5.398, 0.808, 9.4], [10.488, 4.592, 6.719], [1.016, 7.548, 5.308], [10.036, 3.82, 9.684], [3.54, 8.05, 5.936], [9.413, 3.357, 6.862], [5.599, 6.38, 11.768], [10.272, 2.819, 13.275], [0.295, 0.471, 7.921], [0.071, 2.736, 10.72], [10.304, 8.426, 5.977], [2.675, 6.678, 10.941], [1.853, 0.997, 5.881], [0.781, 9.616, 11.702], [7.238, 6.442, 11.81], [3.501, 1.944, 12.152], [7.384, 3.153, 13.153], [0.708, 2.275, 12.103], [9.912, 2.078, 5.995], [6.963, 6.157, 5.938], [6.553, 3.769, 10.802], [0.809, 4.678, 9.178], [3.625, 4.202, 6.04], [1.872, 6.428, 7.439], [2.14, 8.901, 12.197], [7.83, 8.523, 9.23], [3.892, 9.222, 10.326], [5.823, 4.602, 9.61], [0.864, 0.693, 12.007], [3.558, 1.579, 7.809], [3.666, 2.724, 5.35], [4.946, 2.564, 12.527], [5.112, 9.686, 9.386], [4.752, 7.686, 12.216], [4.324, 0.111, 5.735], [2.386, 6.914, 5.955], [5.187, 4.408, 6.407], [7.48, 7.823, 7.842], [9.548, 7.853, 13.475], [4.714, 9.126, 6.28], [2.556, 3.998, 7.263], [8.985, 10.366, 16.628], [8.724, 6.317, 11.161], [6.085, 3.681, 12.358], [2.189, 2.872, 12.47], [6.7, 4.818, 6.784], [1.29, 4.928, 7.675], [9.985, 9.163, 12.614], [8.747, 9.83, 9.013], [6.549, 5.996, 22.667], [1.299, 8.75, 20.906], [3.179, 3.389, 17.169], [1.29, 6.023, 20.715], [10.432, 7.186, 18.115], [8.417, 4.98, 17.052], [8.253, 7.549, 16.986], [4.802, 8.752, 20.894], [4.801, 0.777, 20.71], [6.549, 0.746, 22.662], [6.508, 10.341, 18.964], [3.046, 5.998, 22.661], [10.051, 9.87, 21.204], [8.297, 2.033, 22.299], [2.746, 7.092, 18.201], [8.298, 7.282, 22.296], [1.337, 0.497, 18.599], [0.696, 0.531, 14.92], [9.779, 6.652, 12.362], [4.799, 2.035, 22.293], [4.797, 3.501, 20.904], [2.731, 0.357, 14.958], [5.135, 7.76, 17.581], [10.048, 8.435, 22.731], [6.578, 5.167, 18.91], [8.264, 0.65, 18.545], [6.546, 8.438, 22.718], [4.595, 6.15, 18.547], [4.798, 7.287, 22.288], [0.211, 1.745, 17.482], [6.546, 3.187, 22.728], [6.571, 4.782, 15.395], [1.294, 3.498, 20.903], [10.046, 5.993, 22.667], [8.304, 8.747, 20.906], [7.909, 6.165, 15.399], [10.044, 4.617, 21.196], [10.045, 3.185, 22.724], [4.157, 10.573, 16.728], [10.032, 4.856, 19.142], [8.617, 6.165, 18.558], [3.045, 4.618, 21.196], [1.333, 9.535, 17.177], [3.052, 8.437, 22.718], [3.421, 8.692, 17.1], [10.052, 0.745, 22.676], [10.07, 8.566, 16.689], [3.063, 4.698, 19.13], [3.046, 3.186, 22.724], [3.052, 9.87, 21.193], [8.304, 0.771, 20.718], [4.8, 6.022, 20.711], [3.061, 8.855, 15.194], [1.297, 2.034, 22.296], [3.053, 0.746, 22.66], [1.638, 4.632, 16.893], [3.136, 9.903, 19.052], [7.766, 2.392, 18.039], [6.598, 3.897, 17.227], [6.548, 4.619, 21.198], [8.295, 3.494, 20.904], [1.295, 7.284, 22.295], [8.732, 2.274, 15.37], [4.64, 4.872, 17.06], [8.296, 6.022, 20.715], [1.318, 5.68, 18.493], [9.203, 5.053, 14.414], [5.163, 2.491, 17.612], [1.294, 0.775, 20.715], [2.962, 2.225, 15.619], [6.555, 9.87, 21.193], [4.666, 0.821, 18.51], [8.033, 7.782, 14.052], [1.981, 5.651, 13.458], [3.481, 0.655, 13.136], [2.827, 1.914, 18.553], [10.405, 7.756, 14.893], [10.005, 10.119, 19.12], [8.853, 3.414, 14.042], [10.014, 1.237, 15.965], [6.31, 9.992, 13.088]]}, "run_times": ["melt and quench of 2 cells with the learned potential PET-MAD, 64 runs (153 atoms): 1,929 to 5,661 s each on 4 vCPUs (AMD EPYC, Intel Xeon).", "r²SCAN relaxation, 128 runs (153 atoms): 96 to 841 s each on 16 vCPUs (AMD EPYC, Intel Xeon).", "HSE06 single point, 4 runs (153 atoms): 446 to 728 s each on 16 vCPUs (AMD EPYC, Intel Xeon)."]}